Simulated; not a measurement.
{"formula": "RbSc(SeO4)2", "space_group": "P-3", "property": "band gap", "method": {"name": "HSE06, without phonons or spin–orbit coupling, but for the values that name the coupling", "program": "dft"}, "structure": {"cell": {"a": 5.2, "c": 8.451}, "sites": [["Rb", "1a", 0, 0, 0], ["Sc", "1b", 0, 0, 0.5], ["Se", "2d", "1/3", "2/3", 0.2847], ["O", "2d", "1/3", "2/3", 0.0936], ["O", "6g", 0.0615, 0.3469, 0.351]], "relaxed_in": "r²SCAN", "starting_structure": "a calculated one from the Alexandria database"}, "values": {"band_gap_eV": 6.27, "gap_type": "indirect", "valence_top_at": "A", "conduction_bottom_at": "Γ", "least_direct_gap_eV": 6.33, "least_direct_gap_at": "Γ", "band_gap_with_spin_orbit_eV": 6.26}, "ground_state": {"method": "r²SCAN", "program": "dft", "energy_above_hull_meV_per_atom": 0, "band_gap_eV": 4.85, "magnetic_order": "none"}, "notes_on_the_results": {"notes": ["The gap with spin–orbit coupling is HSE06's, less the 0.01 eV that the coupling takes from the gap in r²SCAN on this structure."], "on_the_method": {"known_error": "In our tests on 19 crystals other than halides to which it gave over 6 eV, HSE06 missed the measured gap, mostly an edge of absorption, by 0.65 eV on average, and was usually too narrow."}}, "run_times": {"this_property": ["HSE06 single point with band energies (12 atoms, 24 k-points, bands at 1 k-point): 9 s on 16 vCPUs (Intel Xeon).", "r²SCAN+SOC single point with band energies (12 atoms, 48 k-points, with a search for the band edges over many further k-points): 12 s on 16 vCPUs (AMD EPYC).", "Together these used 5.6 vCPU-minutes.", "Of these, the runs added for a study of the band edges with spin–orbit coupling (methods run: r²SCAN+SOC) used 3.2 vCPU-minutes.", "A calculation may also rest on runs that weren't added for it."]}}